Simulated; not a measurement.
{"formula": "Ba8Ag2Ge", "space_group": "Cm", "property": "Bader charges", "method": {"name": "r²SCAN, with Bader's analysis of the density", "program": "our DFT code", "known_error": "In our tests on over 100 crystals, our DFT code's and VASP's mean charges of an element differed by 0.01 e in the median, and by about 0.3 e at most, in perchlorates, where our DFT code's match a calculation with all the electrons."}, "notes": ["Sites are numbered by element in the order of the structure's list, and are given only where an element's atoms differ by 0.05 e or more.", "A Bader charge is not an oxidation state: in a salt it's usually smaller, and in an alloy it also counts how the atoms share the space.", "Our own script averages the atoms' charges, and gives any maximum of the density on a bond between two like atoms of a non-metal or metalloid to those atoms.", "Electrons between the atoms, as in an electride, count as an atom's unless the density has a maximum there.", "The remaining notes are on the crystal's structure and ground state.", "r²SCAN can give a metal moments that are too large, or that the real one lacks, and can choose the wrong order."], "caution": "The crystal's structure or ground state is in some doubt; see the notes after the results.", "structure": {"cell": {"a": 10.02, "b": 14.63, "c": 7.839, "beta": 109.59}, "sites": [["Ba", "2a", 0, 0, 0], ["Ba", "2a", 0.305, 0, 0.613], ["Ba", "4b", 0.1436, 0.309, 0.7898], ["Ba", "4b", 0.3594, 0.369, 0.3922], ["Ba", "4b", 0.4432, 0.1342, 0.167], ["Ag", "4b", 0.1597, 0.1798, 0.3097], ["Ge", "2a", 0.6609, 0, 0.0361]], "relaxed_in": "r²SCAN", "starting_structure": "a calculated one from the Alexandria database"}, "values": {"mean_charges_e": {"Ba": 0.71, "Ag": -1.74, "Ge": -2.2}, "charges_of_unlike_sites_e": {"Ba1": 0.92, "Ba2": 0.84, "Ba3": 0.69, "Ba4": 0.68, "Ba5": 0.59}, "mean_basin_volumes_Å3": {"Ba": 47.2, "Ag": 55.7, "Ge": 52.2}}, "ground_state": {"method": "r²SCAN", "program": "our DFT code", "energy_above_hull_meV_per_atom": 78, "magnetic_order": "ferromagnetic", "kind_of_order_is_decided_in_this_method": false}, "notes_on_the_results": {"notes": ["The remaining notes are on the crystal's structure and ground state.", "The magnetic order is undecided, since a rougher run with opposed spins, which are slight within the atomic spheres, ended near or below parallel spins and wasn't followed up."]}, "run_times": {"this_property": ["Our DFT code, r²SCAN single point with Bader charges (11 atoms, 160 k-points, spin-polarised): 8.9 min on 16 vCPUs (AMD EPYC)."]}}